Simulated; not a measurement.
{"formula": "InNpO4", "space_group": "Cmmm", "property": "relaxed structure and formation energy", "method": {"name": "r²SCAN+U (U = 1 eV on Np)", "program": "dft", "known_error": "On 18 oxides and halides of Np and Pu in our tests, each left out of the fit of its elements' energies, it missed measured formation enthalpies by 0.04 eV per atom on average, but, partly against estimated enthalpies, it put some halides 0.05 to 0.27 too low."}, "notes": ["A learned potential took the relaxation's first steps, and DFT finished it. No distortion of lower symmetry was looked for, except any that an order of spins or orbitals brings, so the crystal may be unstable against one.", "The values with spin–orbit coupling rest on a further run, with no atom moved and the spins started along c. All the others leave it out.", "The hull is built from a list of measured and predicted phases of these elements, in the same method. Most of those were relaxed by a learned potential and then loosely by DFT, which in a few left the potential's cell as it was.", "The energies of the metals with a U, and of O₂, F₂ and Cl₂, each have a shift that is fitted to measured formation enthalpies.", "A label such as O1 counts that element's sites, in the structure's order.", "The formation energy is relative to tetragonal In, Np's fitted energy and O₂'s fitted energy.", "The moments on neptunium are the spins alone, without the orbital moment, which opposes the spin and is usually as large or larger. The real moments on neptunium, and their order, may be quite different, or they may vanish.", "Neptunium has no stable isotope, so this crystal is radioactive.", "Its gap is called direct or indirect in the zone of the magnetic cell, which is twice as large as the crystal's primitive cell and folds its bands.", "The formation energy isn't corrected for spin–orbit coupling.", "In our tests on NpO₂ and PuO₂, the gap in r²SCAN+U was 0.9 to 1.4 eV too narrow (against the measured gaps in McCleskey et al., J. Appl. Phys. 113, 013515, 2013).", "r²SCAN+U can choose the wrong magnetic order, or give one to a crystal that really has none."], "caution": "Some of these results are doubtful; see the notes after them.", "structure": {"cell": {"a": 6.826, "b": 6.899, "c": 3.505}, "sites": [["In", "2a", 0, 0, 0], ["Np", "2c", 0.5, 0, 0.5], ["O", "4h", 0.1995, 0, 0.5], ["O", "4i", 0, 0.3067, 0]], "relaxed_in": "r²SCAN+U (U = 1 eV on Np)", "before_relaxation": {"source": "a calculated one from the Alexandria database", "space_group": "Cmmm", "cell": {"a": 6.952, "b": 7.049, "c": 3.464}, "sites": [["In", "2a", 0, 0, 0], ["Np", "2c", 0.5, 0, 0.5], ["O", "4h", 0.2001, 0, 0.5], ["O", "4i", 0, 0.3107, 0]]}}, "values": {"formation_energy_eV_per_atom": -2.65, "energy_above_hull_meV_per_atom": 44, "band_gap_eV": 1.56, "gap_is_direct": false, "least_direct_gap_eV": 1.71, "density_g_per_cm3": 8.37, "volume_Å3_per_atom": 13.75, "magnetic_order": "antiferromagnetic", "kind_of_order_is_decided_in_this_method": true, "net_moment_μB_per_formula_unit": 0.0, "band_gap_with_spin_orbit_eV": 1.5, "dimensions_of_bonding": 3, "is_polar": false, "nearest_neighbours_Å": {"Np–O": 2.05, "In–O": 2.12}, "neighbours": {"In": "6 O (2 at 2.12 and 4 at 2.22 Å) [InO₆ octahedron, angles 76 to 104°]", "Np": "6 O (2 at 2.05 and 4 at 2.20 Å) [NpO₆ octahedron, angles 75 to 105°]", "O1": "1 Np at 2.05 Å and 2 In at 2.22 Å", "O2": "1 In at 2.12 Å and 2 Np at 2.20 Å"}, "shortest_distances_of_other_pairs_Å": {"In–In": 3.5, "Np–Np": 3.5, "In–Np": 3.84}, "lowest_mixture_of_other_formulas": [{"formula": "Np2O5", "space_group": "C2/c", "share_of_atoms": 0.583, "formation_energy_eV_per_atom": -3.232, "structure_is_from": "the Materials Project"}, {"formula": "In2O3", "space_group": "Ia-3", "share_of_atoms": 0.417, "formation_energy_eV_per_atom": -1.94, "structure_is_from": "the Materials Project"}], "energy_above_that_mixture_meV_per_atom": 44}, "notes_on_the_results": {"notes": ["Through its 6 O, In shares edges with 2 In, and corners with 8 Np. Through its 6 O, Np shares edges with 2 Np, and corners with 8 In.", "Another structure of this formula, one built by analogy with a form of InPaO₄, in space group Ima2, lies 64 meV per atom above the crystal.", "An order of the f orbitals strains the crystal by up to 0.8% and shifts atoms by up to 0.07 Å, which is averaged out in the structure that is given.", "Occupations of the f shells' natural orbitals, out of 1 for each spin, with U = 1 eV on Np: Np, majority 1.00, 0.98, 0.38, 0.21, 0.19, 0.11, 0.08 and minority 0.22, 0.17, 0.13, 0.08, 0.07, 0.05, 0.01. These 5f orbitals are found without spin–orbit coupling, which would mix them, so the real states are combinations of them.", "The electrons with a U may settle in several states, and this is the lowest that a search found in this cell. The orbitals with a U have less symmetry than the starting structure, and the atoms were free to follow."]}, "run_times": {"relaxation_and_ground_state": ["The learned potential PET-OMat, first guess at the structure, which DFT may not use (6 atoms): 7 s on 4 vCPUs (AMD EPYC).", "r²SCAN+U single point, 20 runs: from 11 s (6 atoms, 72 k-points, light settings) to 60 s (24 atoms, 18 k-points, spin-polarised, light settings) on 4 vCPUs (Intel Xeon), summing to 10 min.", "r²SCAN+U single point (12 atoms, 224 k-points, spin-polarised): 39 s on 16 vCPUs (Intel Xeon).", "r²SCAN+U search for the lowest filling of the orbitals, 3 runs (spin-polarised, light settings): from 19 s (12 atoms, 18 k-points) to 72 s (6 atoms, 45 k-points) on 4 vCPUs (Intel Xeon), summing to 2.1 min.", "r²SCAN+U relaxation, 3 runs (6 atoms, 120 k-points, spin-polarised): from 87 s (4 steps) to 2.5 min (9 steps) on 4 vCPUs (Intel Xeon), summing to 5.6 min.", "r²SCAN+U relaxation (6 atoms, 448 k-points, spin-polarised, 2 steps): 27 s on 16 vCPUs (AMD EPYC).", "r²SCAN+U single point with band energies, 2 runs (12 atoms, 224 k-points, spin-polarised): 35 s (bands at 111 k-points) and 35 s (bands at 11 k-points) on 16 vCPUs (Intel Xeon).", "r²SCAN+U single point with band energies (12 atoms, 32 k-points, bands at 14 k-points, spin-polarised): 29 s on 4 vCPUs (Intel Xeon).", "r²SCAN+U+SOC single point with band energies (12 atoms, 32 k-points, bands at 14 k-points): 93 s on 16 vCPUs (Intel Xeon).", "Together these used 2.3 vCPU-hours."]}}